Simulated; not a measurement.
{"formula": "SrMnPoO6", "space_group": "P312", "property": "relaxed structure and formation energy", "method": {"name": "r²SCAN", "program": "our DFT code", "known_error": "On oxides and halides in our tests, it missed measured formation enthalpies by 0.07 eV per atom and volumes by 1% on average."}, "notes": ["DFT took every step of the relaxation. No distortion of lower symmetry was looked for, except any that an order of spins or orbitals brings, so the crystal may be unstable against one.", "The values with spin–orbit coupling rest on a further run, with no atom moved and the spins started along c. All the others leave it out. In our tests on six compounds, our DFT code and VASP differed by 0.01 eV per atom on average in the coupling's effect on the formation energy.", "The hull is built from a list of measured and predicted phases of these elements, in the same method. Most of those were relaxed by a learned potential and then loosely by DFT, which in a few left the potential's cell as it was.", "In our tests the cohesive energies of 22 transition metals missed by 0.4 eV per atom on average, and a compound carries its elements' errors in proportion.", "Without spin–orbit coupling, which lowers free atoms of Tl, Pb, Bi and Po, the cohesive energy is too high.", "The density takes Po's mass number as 209.", "Our list of phases has no other structure of this formula, so none was compared.", "Nearly all the compounds of Po from which the hull is built are copies of like elements' compounds, so a missing competing phase is likelier than usual.", "Polonium has no stable isotope, so this crystal is radioactive.", "Its gap is called direct or indirect in the zone of the magnetic cell, which is twice as large as the crystal's primitive cell and folds its bands.", "r²SCAN can choose the wrong magnetic order, or give one to a crystal that really has none."], "caution": "Some of these results are doubtful; see the notes after them.", "values": {"formation_energy_eV_per_atom": -1.794, "energy_above_hull_meV_per_atom": 35, "cohesive_energy_eV_per_atom": 4.49, "band_gap_eV": 1.76, "gap_is_direct": false, "least_direct_gap_eV": 1.91, "density_g_per_cm3": 5.81, "volume_Å3_per_atom": 14.2, "magnetic_order": "antiferromagnetic", "kind_of_order_is_decided_in_this_method": true, "net_moment_μB_per_formula_unit": 0.0, "formation_energy_with_spin_orbit_eV_per_atom": -1.715, "band_gap_with_spin_orbit_eV": 1.79, "dimensions_of_bonding": 3, "is_polar": false, "nearest_neighbours_Å": {"Mn–O": 1.9, "Po–O": 2.05, "Sr–O": 2.54}, "neighbours": {"Sr": "6 O at 2.54 Å [SrO₆ octahedron, angles 84 to 99°]", "Mn": "6 O at 1.90 Å [MnO₆ octahedron, angles 84 to 97°]", "Po": "6 O at 2.05 Å [PoO₆ octahedron, angles 77 to 97°]", "O": "1 Mn at 1.90 Å, 1 Po at 2.05 Å (Mn–O–Po 99°) and 1 Sr at 2.54 Å"}, "shortest_distances_of_other_pairs_Å": {"Mn–Po": 3.01}, "lowest_mixture_of_other_formulas": [{"formula": "SrMnO3", "space_group": "C222_1", "share_of_atoms": 0.556, "formation_energy_eV_per_atom": -2.631, "structure_is_from": "the Materials Project"}, {"formula": "PoO2", "space_group": "Pbca", "share_of_atoms": 0.333, "formation_energy_eV_per_atom": -1.09, "structure_is_by_analogy": true}, {"formula": "O2", "space_group": "C2/m", "share_of_atoms": 0.111, "formation_energy_eV_per_atom": -0.028, "structure_is_from": "the Materials Project"}], "energy_above_that_mixture_meV_per_atom": 35}, "structure": {"cell": {"a": 5.222, "c": 5.413}, "sites": [["Sr", "1a", 0, 0, 0], ["Mn", "1d", "1/3", "2/3", 0.5], ["Po", "1f", "2/3", "1/3", 0.5], ["O", "6l", 0.0213, 0.3877, 0.7038]], "relaxed_in": "r²SCAN", "before_relaxation": {"source": "a guess, made by putting other elements into another crystal's structure, with its cell estimated from like compounds, by learned potentials and a fit to DFT's volumes", "space_group": "P312", "cell": {"a": 5.267, "c": 5.284}, "sites": [["Sr", "1a", 0, 0, 0], ["Mn", "1d", "1/3", "2/3", 0.5], ["Po", "1f", "2/3", "1/3", 0.5], ["O", "6l", 0.0033, 0.3808, 0.6973]]}}, "notes_on_the_results": {"notes": ["Through its 6 O, Sr shares corners with 6 Mn and 6 Po. Through its 6 O, Mn shares edges with 3 Po, and corners with 6 Sr. Through its 6 O, Po shares edges with 3 Mn, and corners with 6 Sr.", "The formation energy is relative to fcc Sr (ferromagnetic in r²SCAN, unlike the real metal; the moments lower that metal by about 8 meV per Sr atom), antiferromagnetic δ-Mn (lower in r²SCAN than its usual form), simple cubic Po and O₂ molecules.", "The PoO₂ in the mixture lies 73 meV per atom below a measured form, which is in space group Fm-3m (COD 1534201).", "The relaxed crystal is itself among the listed phases, one built by analogy with a form of SrMnTeO₆.", "A non-collinear magnetic order, of which none was calculated, is likely to be lower.", "Without a U, the gap in r²SCAN of a compound with moments on an open d shell can be several times too narrow."]}, "run_times": {"relaxation_and_ground_state": ["Our DFT code, r²SCAN single point, 9 runs: from 3 s (9 atoms, 81 k-points, light settings) to 60 s (9 atoms, 384 k-points, spin-polarised) on 4 vCPUs, summing to 3.1 min.", "Our DFT code, r²SCAN single point (18 atoms, 192 k-points, spin-polarised): 55 s on 16 vCPUs (Intel Xeon).", "Our DFT code, r²SCAN relaxation (9 atoms, 81 k-points, spin-polarised, 9 steps): 60 s on 4 vCPUs (AMD EPYC).", "Our DFT code, r²SCAN single point with band energies, 2 runs (18 atoms, 192 k-points, spin-polarised): 1.9 min (bands at 12 k-points) and 1.9 min (bands at 78 k-points) on 16 vCPUs (Intel Xeon).", "Our DFT code, r²SCAN single point with band energies (18 atoms, 24 k-points, bands at 11 k-points, spin-polarised): 38 s on 4 vCPUs (AMD EPYC).", "Our DFT code, r²SCAN+SOC single point with band energies (18 atoms, 24 k-points, bands at 11 k-points): 82 s on 16 vCPUs (Intel Xeon).", "Together these used 1.9 vCPU-hours."]}}